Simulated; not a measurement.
{"property": "core-level binding energies and their shifts (XPS)", "surface": "bare Mo(110)", "species": "EtCOOH (propionic acid), adsorbed whole. 1 of its C is bonded to 1 Mo of the surface; 1 of its O is bonded to 3 Mo of the surface; 1 of its O is bonded to 1 Mo of the surface.", "structure_from": "r²SCAN+rVV10 in our DFT code relaxed it, after a search with a learned potential. It's the lowest structure found in which the adsorbate stays whole, and its reactions, which may lead lower, weren't searched for. In that functional it lies at -2.01 eV from the clean slab and the free adsorbate.", "series": ["Core levels after adsorption of the carboxylic acids, RCOOH, on bare Mo(110), changing the group R", "Core levels after adsorption of ethyl compounds, EtX, on bare Mo(110), changing the head group X", "Core levels after adsorption of EtCOOH on the close-packed faces of bare metals, changing the metal", "Core levels after adsorption of EtCOOH on the metals, nitrides and oxides that meet in selective deposition, changing the surface"], "slab": "The slab was cut from the bulk crystal, with 4 atomic layers. The lowest 2 are held at the bulk's places. Here its cell has 64 Mo, 3 C, 2 O and 6 H in all, on 1.12 nm², which makes 0.89 of the added species per nm².", "definition": "A binding energy is the energy that takes one electron out of that atom's core shell, with the other electrons relaxed and the nuclei held, as in the main line of an X-ray photoelectron spectrum (XPS). It counts from the Fermi level. For a shift from a gas, the clean face's work function is added. A shift is this line less the other, so that a positive one is a higher binding energy. Its initial-state part is the change in the depth of the shell's Kohn–Sham level without a hole, and its final-state part is the rest, which is negative where the hole is better screened. Satellites, multiplets and vibrations are left out.", "method": "Plane-wave PAW DFT in VASP 6.6.1, in r²SCAN, RPBE and PBEsol, all on that one structure, with a cutoff of 450 eV, real-space projectors, Gaussian smearing of 0.15 eV, a Γ-centred 3×3 mesh, and the Coulomb kernel cut off across the vacuum. The PAW files are Mo_sv, C, O and H. Each energy is the difference of two self-consistent total energies, with and without the hole (ΔSCF). The hole is spherical and has no spin, and the rest of the core is frozen. The runs have no spin. The electron goes to the Fermi level. Our own classical correction, for a charge and its mirror image with the calculated dipole, takes out the repulsion of the hole's periodic images. Charges are Bader's, from critic2, and count the hole's own. They're only a rough guide to a shift, since a hole makes its atom's basin swell, and the border between two atoms of one element moves easily. So a species' gain of Bader electrons overstates what the hole draws from the slab, most of all where its atom is bonded to the surface. A bond here is a distance within about 0.4 Å of the sum of two covalent radii.", "scale": "The calculation gives only differences, so each functional is made to match one measured line of each element, which no shift depends on: O 1s at 539.9 eV in H2O gas (as given by Ozaki et al., 2016); C 1s at 290.84 eV in CH4 gas (as given by Wang and Chong, 2025); Mo 3d5/2 at 227.9 eV from the Fermi level in molybdenum (as given by the X-Ray Data Booklet).", "known_errors": "Our lab check was on faces of metals, clean and with atoms or small molecules. r²SCAN missed 19 measured shifts of the substrate's own top atoms by 0.07 eV on average, or 20% of their mean size (RPBE by 0.06 eV and PBEsol by 0.06 eV), and by 0.1 at most, and had the right sign in 15 of the 15 of 0.2 eV or more. It missed 34 binding energies by 0.20 eV on average, or 0.05% (RPBE by 0.26 eV and PBEsol by 0.27 eV), and by 0.7 at most. In a change of those from one species or surface to another it missed by 0.29 eV, or 23% of the changes' mean size. That met our own marks. It had no case like this one, with such a species on this sort of substrate, so these values' errors may be larger. On the molecules by which we chose the PAW files, r²SCAN's shifts differed on average from those of all-electron PySCF, whose whole core relaxes, by 0.03 eV for O (2%; 8 molecules; 0.05 eV in the final-state part alone), 0.05 eV for C (1%; 10 molecules; 0.03 eV in the final-state part alone) and 0.17 eV for Mo (3%; 4 molecules; 0.04 eV in the final-state part alone). In tests on Al, Cu or Ru, a line moved by 0.02 eV on average and 0.07 at most with the holes twice as far apart, at the same coverage (6 holes, in PBEsol); by 0.01 eV on average and 0.02 at most with a finer k-mesh (6 holes, in PBEsol); by 0.04 eV on average and 0.14 at most with a cutoff of 600 eV and exact projectors (6 holes, in r²SCAN). At the top of a tall species the holes' distance moved one by 0.11 eV. No thicker slab of a metal was tested. No shift of a surface species from a free molecule was checked against measurements, and such a one also has the error of the face's vacuum level. The lines are for this coverage, and include the field of the species in the other cells. In three PBEsol tests outside metals, a quarter of the coverage moved a line by 0.14 to 0.37 eV, or 14 to 27% of the species' change to the vacuum level. A line also depends on its structure: bonds 0.02 Å shorter moved one molecule's Hf 4f by 0.22 eV.", "substrate": {"about": "Its own lines are of a hole in a supercell of 64 atoms of the bulk crystal, at the slab's calculated lattice. The scales' crystals have lattices of their own, so even a pure metal's line can differ a little from the one that sets its scale.", "binding_energy_eV": {"Mo 3d5/2": {"r²SCAN": 227.9, "RPBE": 227.9, "PBEsol": 227.9}}, "clean_face's_work_function_eV": {"r²SCAN": 4.63, "RPBE": 4.45, "PBEsol": 4.74}, "work_function_with_the_species_in_r²SCAN_eV": 3.92}, "lines": [{"line": "O 1s", "atom": "O1", "which_is": "O in EtCOOH, bonded to C, and to 3 Mo of the surface", "atoms_like_it_with_itself": 1, "bond_lengths_ang": {"C": [1.45], "surface Mo": [2.14, 2.18, 2.33]}, "height_over_the_clean_face's_outermost_heavy_atom_ang": 1.4, "binding_energy_eV": {"r²SCAN": 531.76, "RPBE": 531.78, "PBEsol": 531.99}, "shifts": [{"from": "free EtCOOH's O bonded to C", "eV": {"RPBE": -1.72, "PBEsol": -1.4}, "initial-state_part_in_r²SCAN_eV": 2.51, "final-state_part_in_r²SCAN_eV": -4.17}], "in_r²SCAN": {"bader_charge_without_and_with_the_hole_e": [-1.17, -0.77], "species'_gain_of_bader_electrons_with_the_hole": 0.6, "correction_for_the_hole's_images_already_included_eV": 0.0}}, {"line": "C 1s", "atom": "C2", "which_is": "C in EtCOOH, bonded to 2 O and C, and to Mo of the surface", "atoms_like_it_with_itself": 1, "bond_lengths_ang": {"O": [1.44, 1.45], "C": [1.5], "surface Mo": [2.17]}, "height_over_the_clean_face's_outermost_heavy_atom_ang": 2.1, "binding_energy_eV": {"r²SCAN": 286.52, "RPBE": 286.49, "PBEsol": 286.64}, "shifts": [{"from": "free EtCOOH's C bonded to 2 O and C", "eV": {"r²SCAN": -3.81, "RPBE": -3.74, "PBEsol": -3.49}, "initial-state_part_in_r²SCAN_eV": 0.11, "final-state_part_in_r²SCAN_eV": -3.92}], "in_r²SCAN": {"bader_charge_without_and_with_the_hole_e": [0.63, -0.12], "species'_gain_of_bader_electrons_with_the_hole": 0.69, "correction_for_the_hole's_images_already_included_eV": -0.01}}, {"line": "O 1s", "atom": "O3", "which_is": "O in EtCOOH, bonded to H and C, and to Mo of the surface", "atoms_like_it_with_itself": 1, "bond_lengths_ang": {"H": [0.97], "C": [1.44], "surface Mo": [2.24]}, "height_over_the_clean_face's_outermost_heavy_atom_ang": 2.2, "binding_energy_eV": {"r²SCAN": 533.47, "RPBE": 533.44, "PBEsol": 533.52}, "shifts": [{"from": "free EtCOOH's O bonded to H and C", "eV": {"r²SCAN": -1.9, "RPBE": -2.0, "PBEsol": -1.75}, "initial-state_part_in_r²SCAN_eV": 1.3, "final-state_part_in_r²SCAN_eV": -3.2}], "in_r²SCAN": {"bader_charge_without_and_with_the_hole_e": [-1.23, -0.83], "species'_gain_of_bader_electrons_with_the_hole": 0.56, "correction_for_the_hole's_images_already_included_eV": -0.01}}, {"line": "C 1s", "atom": "C4", "which_is": "C in EtCOOH, bonded to 2 H and 2 C", "atoms_like_it_with_itself": 1, "bond_lengths_ang": {"H": [1.09, 1.1], "C": [1.5, 1.52]}, "height_over_the_clean_face's_outermost_heavy_atom_ang": 3.4, "binding_energy_eV": {"r²SCAN": 285.24, "RPBE": 285.27, "PBEsol": 285.24}, "shifts": [{"from": "free EtCOOH's C bonded to 2 H and 2 C", "eV": {"r²SCAN": -1.55, "RPBE": -1.63, "PBEsol": -1.47}, "initial-state_part_in_r²SCAN_eV": 0.6, "final-state_part_in_r²SCAN_eV": -2.15}], "in_r²SCAN": {"bader_charge_without_and_with_the_hole_e": [0.06, -1.08], "species'_gain_of_bader_electrons_with_the_hole": 0.48, "correction_for_the_hole's_images_already_included_eV": -0.09}}, {"line": "C 1s", "atom": "C5", "which_is": "C in EtCOOH, bonded to 3 H and C", "atoms_like_it_with_itself": 1, "bond_lengths_ang": {"H": [1.09, 1.09, 1.1], "C": [1.52]}, "height_over_the_clean_face's_outermost_heavy_atom_ang": 3.4, "binding_energy_eV": {"r²SCAN": 284.75, "RPBE": 284.77, "PBEsol": 284.67}, "shifts": [{"from": "free EtCOOH's C bonded to 3 H and C", "eV": {"r²SCAN": -1.55, "RPBE": -1.67, "PBEsol": -1.54}, "initial-state_part_in_r²SCAN_eV": 0.74, "final-state_part_in_r²SCAN_eV": -2.29}], "in_r²SCAN": {"bader_charge_without_and_with_the_hole_e": [-0.01, -1.13], "species'_gain_of_bader_electrons_with_the_hole": 0.4, "correction_for_the_hole's_images_already_included_eV": -0.09}}, {"line": "Mo 3d5/2", "atom": "Mo6", "which_is": "surface Mo bonded to 10 Mo, and to C and O of the species", "atoms_like_it_with_itself": 1, "bond_lengths_ang": {"Mo": "2.68 to 3.22", "species C": [2.17], "species O": [2.33]}, "height_over_the_clean_face's_outermost_heavy_atom_ang": 0.1, "binding_energy_eV": {"r²SCAN": 227.79, "RPBE": 227.77, "PBEsol": 227.77}, "shifts": [{"from": "the substrate's own line", "eV": {"r²SCAN": -0.11, "RPBE": -0.12, "PBEsol": -0.13}, "initial-state_part_in_r²SCAN_eV": 0.02, "final-state_part_in_r²SCAN_eV": -0.13}], "in_r²SCAN": {"bader_charge_without_and_with_the_hole_e": [0.29, -0.16], "correction_for_the_hole's_images_already_included_eV": 0.0}}, {"line": "Mo 3d5/2", "atom": "Mo7", "which_is": "surface Mo bonded to 10 Mo, and to O of the species", "atoms_like_it_with_itself": 3, "bond_lengths_ang": {"Mo": "2.63 to 3.17", "species O": [2.18]}, "height_over_the_clean_face's_outermost_heavy_atom_ang": 0.0, "binding_energy_eV": {"r²SCAN": 227.85, "RPBE": 227.83, "PBEsol": 227.84}, "shifts": [{"from": "the substrate's own line", "eV": {"r²SCAN": -0.05, "RPBE": -0.07, "PBEsol": -0.05}, "initial-state_part_in_r²SCAN_eV": 0.08, "final-state_part_in_r²SCAN_eV": -0.13}], "in_r²SCAN": {"bader_charge_without_and_with_the_hole_e": [0.2, -0.23], "range_of_the_like_atoms'_initial-state_shifts_from_this_one_eV": [-0.01, 0.08], "correction_for_the_hole's_images_already_included_eV": 0.0}}], "agreement_of_the_functionals": {"shifts_whose_sign_they_agree_on": 6, "shifts_whose_sign_they_disagree_on": 0, "other_shifts_within_0.1_eV_of_zero_in_one_or_more": 1, "their_mean_span": "0.18 eV, or 12% of the shifts' mean size"}, "clean_face's_top_atoms'_binding_energies_in_r²SCAN_eV": ["Mo bonded to 10 Mo, 0.0 Å deep: 227.71", "Mo bonded to 14 Mo, 2.1 Å deep: 228.03"], "structure": {"about": "In Å, with z along the outward normal. The atoms with lines are numbered, and the rest of the species and the slab's nearest atoms follow.", "cell_ang": [[10.891, 0.0, 0.0], [-3.63, 10.268, 0.0], [0.0, 0.0, 22.0]], "atoms": ["O1 0.00 0.00 0.00", "C2 1.28 0.28 0.61", "O3 1.96 -0.98 0.74", "C4 1.14 0.91 1.97", "C5 0.40 2.24 1.99", "Mo6 1.54 1.08 -1.38", "Mo7 -1.27 1.09 -1.40", "H 0.34 2.63 3.01", "H 0.93 2.99 1.38", "H -0.61 2.15 1.60", "H 2.15 1.03 2.37", "H 0.61 0.19 2.62", "H 1.44 -1.61 1.27", "Mo -0.30 -1.57 -1.42", "Mo 2.52 -1.59 -1.35", "Mo -3.90 1.03 -1.45", "Mo -2.10 3.60 -1.46", "Mo -2.11 -0.24 -3.57", "Mo -0.30 2.31 -3.57", "Mo 0.62 3.60 -1.44", "Mo 4.25 1.05 -1.46", "Mo 2.43 2.35 -3.62", "Mo 0.61 -0.25 -3.58", "Mo -3.02 2.33 -3.60", "Mo 3.32 -0.23 -3.57", "Mo 3.33 3.62 -1.46", "Mo -3.04 -1.53 -1.47"]}, "run_times": ["the ground state of a slab in VASP, in PBEsol and then RPBE and then r²SCAN (75 atoms): 3,254 s on 16 vCPUs (AMD EPYC).", "a core hole of a slab in VASP, in PBEsol and then RPBE and then r²SCAN, 7 runs (75 atoms): 1,684 to 3,862 s each on 16 vCPUs (AMD EPYC, Intel Xeon)."]}